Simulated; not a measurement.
{"formula": "GaN", "crystal": "GaN", "space_group": "P6_3mc", "property": "how much a point defect lowers the lattice thermal conductivity", "of": {"defect": "Ru on Ga's site", "site": "2b (0.3333, 0.6667, 0)", "charge": 1, "unpaired_electrons": 0, "guest's_distance_from_that_site_in_r²SCAN_Å": 0.07, "masses_amu": {"Ru": 101.1, "Ga": 69.7}, "1e20_per_cm3_as_percent_of_the_atoms": 0.11}, "series": ["Defects on Ga's site in GaN, at a charge of +1, as scatterers of heat", "Ru on Ga's site in GaN, at each charge, as a scatterer of heat", "Ru on Ga's site in different crystals, at a charge of +1, as a scatterer of heat"], "method": {"programs": "VASP 6.6.1 for the forces, phono3py 4.13 for three-phonon scattering and the Boltzmann equation, FourPhonon 1.3 for four-phonon scattering, and our own scripts for the sum over the three lowest branches, isotope scattering (by Tamura's formula), relaxations, force constants and T-matrix", "steps": ["The defect's spin and starting structure were taken from a separate search of ours in VASP, among several structures. By that search's energies in r²SCAN, set against HSE06's band edges, this is its stable charge for Fermi levels from 0.71 to 2.36 eV above the valence-band top, in a gap of 3.21 eV.", "It was relaxed in r²SCAN in supercells of 72 and 192 sites, and from r²SCAN's structure in HSE06 and in PBEsol in 72, each at that method's own lattice constants, in a uniform background charge. Since one k-point can distort a defect in the small supercell, r²SCAN relaxed it there with 3 symmetric ones, and the force that one alone then leaves was taken out of the other two methods' relaxations. Its distances and stretching constants are given for the large supercell in r²SCAN, and for the small one in the other two.", "In each of those, force constants were calculated for the guest and its first neighbours, and for any far-moved or spin-bearing atoms and their neighbours, by moves of ±0.02 Å, with symmetry used for equivalent atoms. In r²SCAN's small supercell that was done for the nearest 18 atoms, out to about the second neighbours, and every method takes the outer ones' part from there. HSE06 and PBEsol take the change from the small supercell to the large one from r²SCAN. Further out, to about 9 Å, the change in the force constants comes from the defect's strain and the pure crystal's third-order constants.", "Each phonon's rate of scattering is the T-matrix's, which holds to all orders for one defect in an endless crystal (after Mingo and others, 2010). It's averaged over the defect's orientations, multiplied by the concentration, and added to the phonon's other rates. A rate that is given for a frequency is a weighted mean over the phonons within about 12% of it, each scaled to it as the fourth power (or within about 20% and as the square, for the pure crystal's). So near a sharp resonance it can be far from the rate at that very frequency. Mass and bonds interfere, so their separate parts don't add up to the whole. A resonance here is a frequency at which one scattering channel's phase shift rises through an odd multiple of π/2, where that channel scatters as strongly as it can. It may be sharp or very broad, and is counted only if the shift goes on by at least 0.1π before it falls back. The shifts are found with the crystal's spectrum smoothed over about 0.2% of its highest frequency, so a resonance that needs a sharper feature of that spectrum, such as a flat band's edge, isn't counted. In 200 tests on coarser grids of frequencies and wavevectors, 96% gave the same result within 3%. In the others the lowest resonance moved by up to 60%, or was found on only one grid.", "The pure crystal was relaxed in each method, at 0 K and with no thermal expansion. HSE06's was relaxed in r²SCAN with the hybrid's change in the forces and stress added, as found in a supercell of 72 atoms.", "Its harmonic force constants come from moving each atom by ±0.02 Å, in r²SCAN in a supercell of 192 atoms. HSE06's and PBEsol's are those, plus the method's own difference from r²SCAN in 72 atoms. Each supercell has one k-point, away from Γ, and a cutoff of 420 eV. The dipoles' long-range part has VASP's Born charges in PBEsol, and the electronic permittivity in r²SCAN from our DFT code. It's multiplied by 1.05 in HSE06 and 0.91 in PBEsol, as fitted to their distant force constants.", "Its third- and fourth-order constants were fitted to the forces in small, randomly shaken supercells, in r²SCAN and in PBEsol. HSE06 has no fit of its own. It takes r²SCAN's, with the third order multiplied by 0.99, the ratio of the two methods' cubic forces in one shaken supercell.", "The conductivity is the lattice's alone, with three-phonon, four-phonon and natural isotope scattering, and is a mean over directions unless one is named. Relaxation times were summed over a mesh of 10,935 wavevectors, except in the three lowest branches, which our own script summed over 6,000 distinct ones that crowd towards Γ. There the three- and four-phonon rates are interpolated, with the three-phonon ones near Γ calculated on meshes two and four times as fine. For longer waves than were calculated, both are taken to fall as the square of the frequency. What the full solution of the Boltzmann equation adds to the relaxation times' result was taken from a mesh of 2,025 wavevectors, and the tunnelling between branches was added."], "known_error": "This method missed our pass mark against measurements at 300 K. For 11 impurities that give few free carriers, r²SCAN's added thermal resistivity is typically off by a factor of 1.6, either way, where the mark was 1.5. The worst three are off by 2.5 to 3, and the conductivity itself typically by 22%. Of 21 pairs of their samples that differ clearly, 15 are in the right order. A twelfth impurity gave no result. It's much worse for dopants that give free carriers. For five in Si, 3C-SiC and GaN, the measured added resistivity is typically four times r²SCAN's, and can be far more, probably because the carriers' own scattering is left out. So these values aren't those of a crystal with that many free carriers. The change in the force constants is cut off beyond the nearest atoms, in every method alike. Against r²SCAN's own forces for a frozen sound wave, on ten dopants, that put the bonds' part of the scattering off by about 10% in the middle of the acoustic band, and by a typical factor of 1.5 (2.7 at worst) at the lowest frequencies tested, either way. Against published calculations of 12 defects, r²SCAN's added resistivity is within 40% for nine. For three shallow dopants it's about two to four times smaller than theirs, which we haven't explained."}, "results": {"r²SCAN": {"mean_conductivity_at_300_K_without_free_carriers_W_per_m_K": {"pure": 236, "1e17 per cm³": 236, "1e18 per cm³": 233, "1e19 per cm³": 213, "1e20 per cm³": 138, "1e21 per cm³": 59.3}, "defects_per_cm3_that_lower_it_by": {"a tenth": 1e+19, "half": 1.6e+20}, "with_1e20_defects_per_cm3": {"fall_at_300_K_percent": 42, "added_thermal_resistivity_at_300_K_m_K_per_kW": 3.0, "conductivity_at_300_K_with_part_of_the_scattering_W_per_m_K": {"the change of mass alone": 189, "the change of the bonds alone": 166}, "other_conductivities_W_per_m_K": {"across c, at 300 K": {"pure": 234, "with_defects": 139}, "along c, at 300 K": {"pure": 241, "with_defects": 135}, "at 200 K": {"pure": 388, "with_defects": 204}, "at 400 K": {"pure": 169, "with_defects": 107}, "at 600 K": {"pure": 106, "with_defects": 74.8}, "with boundaries that limit free paths to 20 nm, at 300 K": {"pure": 21.3, "with_defects": 17.2}, "with boundaries that limit free paths to 100 nm, at 300 K": {"pure": 61.5, "with_defects": 39.4}, "with boundaries that limit free paths to 1000 nm, at 300 K": {"pure": 147, "with_defects": 78.7}}, "below_which_half_of_the_heat_is_carried_by_relaxation_times_at_300_K": {"frequency_THz": {"pure": 3.5}, "free_path_nm": {"pure": 350}}, "mean_scattering_rates_of_phonons_at_300_K_per_ns": {"1 THz": {"by_the_defects": 0.033, "by_their_mass_alone": 0.0095, "by_their_bonds_alone": 0.02, "in_the_pure_crystal": 1.3}, "1.5 THz": {"by_the_defects": 0.21, "by_their_mass_alone": 0.053, "by_their_bonds_alone": 0.12, "in_the_pure_crystal": 2.2}, "2 THz": {"by_the_defects": 0.97, "by_their_mass_alone": 0.19, "by_their_bonds_alone": 0.46, "in_the_pure_crystal": 3.9}, "3 THz": {"by_the_defects": 36, "by_their_mass_alone": 1.5, "by_their_bonds_alone": 5.7, "in_the_pure_crystal": 12}, "4 THz": {"by_the_defects": 75, "by_their_mass_alone": 13, "by_their_bonds_alone": 56, "in_the_pure_crystal": 30}, "6 THz": {"by_the_defects": 37, "by_their_mass_alone": 13, "by_their_bonds_alone": 29, "in_the_pure_crystal": 27}}}, "lowest_resonance": {"frequency_THz": 3.3}, "the_guest's_neighbours": [{"to": "3 N", "distance_Å": 1.95, "stretching_constant_eV_per_Å2": 10.9}, {"to": "1 N", "distance_Å": 2.0, "stretching_constant_eV_per_Å2": 9.6}], "Ga's_neighbours_in_the_pure_crystal": [{"to": "4 N", "distance_Å": 1.95, "stretching_constant_eV_per_Å2": 8.2}], "principal_stiffnesses_against_moving_that_atom_alone_eV_per_Å2": {"Ru": [17.5, 20.8, 20.8], "Ga in the pure crystal": [18.7, 19.2, 19.2]}}, "HSE06": {"mean_conductivity_at_300_K_without_free_carriers_W_per_m_K": {"pure": 234, "1e17 per cm³": 234, "1e18 per cm³": 232, "1e19 per cm³": 215, "1e20 per cm³": 145, "1e21 per cm³": 65.6}, "defects_per_cm3_that_lower_it_by": {"a tenth": 1.2e+19, "half": 2e+20}, "with_1e20_defects_per_cm3": {"fall_at_300_K_percent": 38, "added_thermal_resistivity_at_300_K_m_K_per_kW": 2.6, "conductivity_at_300_K_with_part_of_the_scattering_W_per_m_K": {"the change of mass alone": 189, "the change of the bonds alone": 174}, "other_conductivities_W_per_m_K": {"across c, at 300 K": {"pure": 235, "with_defects": 148}, "along c, at 300 K": {"pure": 234, "with_defects": 141}, "at 200 K": {"pure": 390, "with_defects": 219}, "at 400 K": {"pure": 167, "with_defects": 111}, "at 600 K": {"pure": 104, "with_defects": 76.7}, "with boundaries that limit free paths to 20 nm, at 300 K": {"pure": 21.5, "with_defects": 17.6}, "with boundaries that limit free paths to 100 nm, at 300 K": {"pure": 60.9, "with_defects": 40.3}, "with boundaries that limit free paths to 1000 nm, at 300 K": {"pure": 144, "with_defects": 81.4}}, "below_which_half_of_the_heat_is_carried_by_relaxation_times_at_300_K": {"frequency_THz": {"pure": 3.4}, "free_path_nm": {"pure": 370}}, "mean_scattering_rates_of_phonons_at_300_K_per_ns": {"1 THz": {"by_the_defects": 0.027, "by_their_mass_alone": 0.0091, "by_their_bonds_alone": 0.016, "in_the_pure_crystal": 1.2}, "1.5 THz": {"by_the_defects": 0.17, "by_their_mass_alone": 0.05, "by_their_bonds_alone": 0.094, "in_the_pure_crystal": 2.1}, "2 THz": {"by_the_defects": 0.75, "by_their_mass_alone": 0.18, "by_their_bonds_alone": 0.35, "in_the_pure_crystal": 3.9}, "3 THz": {"by_the_defects": 19, "by_their_mass_alone": 1.4, "by_their_bonds_alone": 3.5, "in_the_pure_crystal": 12}, "4 THz": {"by_the_defects": 82, "by_their_mass_alone": 12, "by_their_bonds_alone": 49, "in_the_pure_crystal": 30}, "6 THz": {"by_the_defects": 35, "by_their_mass_alone": 14, "by_their_bonds_alone": 27, "in_the_pure_crystal": 29}}}, "lowest_resonance": {"frequency_THz": 3.5}, "the_guest's_neighbours": [{"to": "3 N", "distance_Å": 1.94, "stretching_constant_eV_per_Å2": 11.5}, {"to": "1 N", "distance_Å": 1.99, "stretching_constant_eV_per_Å2": 10.2}], "Ga's_neighbours_in_the_pure_crystal": [{"to": "3 N", "distance_Å": 1.94, "stretching_constant_eV_per_Å2": 8.1}, {"to": "1 N", "distance_Å": 1.95, "stretching_constant_eV_per_Å2": 7.6}], "principal_stiffnesses_against_moving_that_atom_alone_eV_per_Å2": {"Ru": [19.1, 22.3, 22.3], "Ga in the pure crystal": [18.4, 19.4, 19.4]}}, "PBEsol": {"mean_conductivity_at_300_K_without_free_carriers_W_per_m_K": {"pure": 221, "1e17 per cm³": 221, "1e18 per cm³": 218, "1e19 per cm³": 199, "1e20 per cm³": 129, "1e21 per cm³": 56.1}, "defects_per_cm3_that_lower_it_by": {"a tenth": 1e+19, "half": 1.6e+20}, "with_1e20_defects_per_cm3": {"fall_at_300_K_percent": 42, "added_thermal_resistivity_at_300_K_m_K_per_kW": 3.2, "conductivity_at_300_K_with_part_of_the_scattering_W_per_m_K": {"the change of mass alone": 179, "the change of the bonds alone": 154}, "other_conductivities_W_per_m_K": {"across c, at 300 K": {"pure": 220, "with_defects": 130}, "along c, at 300 K": {"pure": 223, "with_defects": 126}, "at 200 K": {"pure": 367, "with_defects": 192}, "at 400 K": {"pure": 157, "with_defects": 99.6}, "at 600 K": {"pure": 97.0, "with_defects": 69.1}, "with boundaries that limit free paths to 20 nm, at 300 K": {"pure": 20.6, "with_defects": 16.5}, "with boundaries that limit free paths to 100 nm, at 300 K": {"pure": 58.6, "with_defects": 37.2}, "with boundaries that limit free paths to 1000 nm, at 300 K": {"pure": 138, "with_defects": 73.5}}, "below_which_half_of_the_heat_is_carried_by_relaxation_times_at_300_K": {"frequency_THz": {"pure": 3.4}, "free_path_nm": {"pure": 350}}, "mean_scattering_rates_of_phonons_at_300_K_per_ns": {"1 THz": {"by_the_defects": 0.038, "by_their_mass_alone": 0.01, "by_their_bonds_alone": 0.024, "in_the_pure_crystal": 1.3}, "1.5 THz": {"by_the_defects": 0.25, "by_their_mass_alone": 0.057, "by_their_bonds_alone": 0.14, "in_the_pure_crystal": 2.4}, "2 THz": {"by_the_defects": 1.2, "by_their_mass_alone": 0.21, "by_their_bonds_alone": 0.56, "in_the_pure_crystal": 4.1}, "3 THz": {"by_the_defects": 57, "by_their_mass_alone": 1.8, "by_their_bonds_alone": 8.8, "in_the_pure_crystal": 13}, "4 THz": {"by_the_defects": 61, "by_their_mass_alone": 15, "by_their_bonds_alone": 59, "in_the_pure_crystal": 33}, "6 THz": {"by_the_defects": 37, "by_their_mass_alone": 12, "by_their_bonds_alone": 31, "in_the_pure_crystal": 29}}}, "lowest_resonance": {"frequency_THz": 3.2}, "the_guest's_neighbours": [{"to": "3 N", "distance_Å": 1.94, "stretching_constant_eV_per_Å2": 11.1}, {"to": "1 N", "distance_Å": 1.99, "stretching_constant_eV_per_Å2": 9.8}], "Ga's_neighbours_in_the_pure_crystal": [{"to": "4 N", "distance_Å": 1.95, "stretching_constant_eV_per_Å2": 7.9}], "principal_stiffnesses_against_moving_that_atom_alone_eV_per_Å2": {"Ru": [17.4, 20.5, 20.5], "Ga in the pure crystal": [17.7, 18.4, 18.4]}}}, "agreement": "At 300 K, 1e20 of these defects per cm³ lower the mean conductivity by 42% in r²SCAN, 38% in HSE06 and 42% in PBEsol. So the methods roughly agree on the added resistivity, whose largest value is 1.23 times the smallest. Beside that of the Ga that it replaces, the guest's mean stiffness is 3% higher in r²SCAN, 12% higher in HSE06 and 7% higher in PBEsol. In r²SCAN and PBEsol the change of the bonds alone scatters more than that of mass; in HSE06 the changes of mass and of the bonds scatter about equally. The lowest resonance is at 3.3 THz in r²SCAN, 3.5 THz in HSE06 and 3.2 THz in PBEsol.", "structure": {"host": {"cell_in_Å": {"r²SCAN": {"a": 3.189, "c": 5.193}, "HSE06": {"a": 3.184, "c": 5.18}, "PBEsol": {"a": 3.181, "c": 5.182}}, "sites_in_r²SCAN": [["Ga", "2b", 0.3333, 0.6667, 0.0], ["N", "2b", 0.3333, 0.6667, 0.3768]], "starting_structure": "a calculated one from the Materials Project"}, "the_guest's_place_in_r²SCAN_as_fractions_of_the_cell": [0.331, 0.665, 0.986], "nearby_atoms_in_r²SCAN_in_Å_from_the_guest_with_x_along_a_and_y_in_the_plane_of_a_and_b": [["Ru", 0.0, 0.0, 0.0], ["N", 1.62, -0.93, -0.57], ["N", -1.62, -0.93, -0.58], ["N", 0.01, 1.87, -0.57], ["N", 0.0, 0.0, 2.0], ["N", 0.0, 0.0, -3.14], ["Ga", 1.61, -0.93, -2.56], ["Ga", 0.0, 1.86, -2.56], ["Ga", -1.61, -0.93, -2.57], ["Ga", -3.22, 0.02, 0.09], ["Ga", -1.6, -2.8, 0.09], ["Ga", -1.62, 2.79, 0.09], ["Ga", 1.61, -2.8, 0.09], ["Ga", 3.23, 0.02, 0.09], ["Ga", 1.63, 2.79, 0.09], ["Ga", -1.61, -0.93, 2.67], ["Ga", 1.62, -0.93, 2.67], ["Ga", 0.0, 1.86, 2.67]]}, "notes": {"on all the methods": ["These values are for this defect alone, spread at random, with no clusters or precipitates. The higher concentrations may be far more than the crystal can dissolve.", "A charged defect comes with free carriers or with other defects that balance its charge, and their own scattering is left out, as is any heat that carriers conduct. For a shallow dopant, the free carriers can scatter more than the dopant does.", "The charge's pull on the ions is included only within the supercell. In 16 tests in r²SCAN, carrying it on to 11 Å by Coulomb's law typically raised the added resistivity by about 10% (from −4 to +21%), so it's probably a little low here, unless other charges screen that pull. The rates at the lowest frequencies typically rose by half, and at most nearly threefold, while some others fell. In 56 more tests it moved the lowest resonance by over 10% in about a tenth, and at most by a factor of two.", "Spin–orbit coupling is left out.", "In r²SCAN, the added resistivity at 1e20 per cm³ changes by 1.6% without the finest mesh of wavevectors, by relaxation times, and by 4.6% if the second neighbours' own force constants come from the strain alone.", "In the small supercell, one k-point leaves a force of up to 0.13 eV/Å in r²SCAN on the structure that was relaxed with several. So the defect feels its periodic images strongly there, and the other methods' differences from r²SCAN are less sure.", "The pure crystal's own force constants and scattering rates were calculated once beforehand, in 599 core-hours, which the runs below leave out.", "VASP prints its BRMIX warning once in a charged cell's first, rough run, since that starts from neutral atoms' density. That one is harmless."]}, "run_times": ["r²SCAN relaxation in VASP, 2 runs (72 to 192 atoms): 974 to 2,149 s each on 32 vCPUs (AMD EPYC).", "r²SCAN relaxation in VASP (72 atoms): 152 s on 16 vCPUs (AMD EPYC).", "r²SCAN force constants in VASP, 2 runs (72 atoms): 1,880 to 1,984 s each on 16 vCPUs (AMD EPYC, Intel Xeon).", "the change in the force constants, and the supercell's stability, 4 runs: 1 to 2 s each on 4 vCPUs (AMD EPYC, Intel Xeon).", "r²SCAN force constants in VASP, 3 runs (192 atoms): 2,738 to 2,954 s each on 32 vCPUs (AMD EPYC, Intel Xeon).", "the T-matrix, and the Boltzmann equation in phono3py, 3 runs: 193 to 252 s each on 16 vCPUs (AMD EPYC, Intel Xeon).", "the scattering's phase shifts, for any resonances, 3 runs: 55 to 71 s each on 16 vCPUs (AMD EPYC, Intel Xeon).", "HSE06 relaxation in VASP (72 atoms): 996 s on 32 vCPUs (AMD EPYC).", "HSE06 force constants in VASP, 3 runs (72 atoms): 2,130 to 2,351 s each on 32 vCPUs (AMD EPYC, Intel Xeon).", "PBEsol relaxation in VASP (72 atoms): 228 s on 16 vCPUs (AMD EPYC).", "PBEsol force constants in VASP (72 atoms): 796 s on 16 vCPUs (Intel Xeon)."]}